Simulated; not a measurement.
{"formula": "NaMnZr2F11", "space_group": "C2/m", "property": "Bader charges", "method": {"name": "r²SCAN+U (U = 1.7 eV on Mn), with Bader's analysis of the density", "program": "our DFT code", "known_error": "In our tests on over 100 crystals, our DFT code's and VASP's mean charges of an element differed by 0.01 e in the median, and by about 0.3 e at most, in perchlorates, where our DFT code's match a calculation with all the electrons."}, "notes": ["A Bader charge is not an oxidation state: in a salt it's usually smaller, and in an alloy it also counts how the atoms share the space.", "Our own script averages the atoms' charges, and gives any maximum of the density on a bond between two like atoms of a non-metal or metalloid to those atoms.", "The remaining notes are on the crystal's structure and ground state.", "In our tests on five chlorides and bromides, the gap in r²SCAN with a U was up to 1.5 eV too narrow. We have tested no fluoride, whose gap may be several eV too narrow.", "r²SCAN+U can choose the wrong magnetic order, or give one to a crystal that really has none."], "caution": "The crystal's structure or ground state is in some doubt; see the notes after the results.", "values": {"mean_charges_e": {"Na": 0.92, "Mn": 1.7, "Zr": 2.9, "F": -0.77}, "mean_basin_volumes_Å3": {"Na": 8.6, "Mn": 10.1, "Zr": 9.5, "F": 16.2}}, "structure": {"cell": {"a": 9.239, "b": 6.816, "c": 7.831, "beta": 116.27}, "sites": [["Na", "2a", 0, 0, 0], ["Mn", "2c", 0, 0, 0.5], ["Zr", "4i", 0.4983, 0, 0.7676], ["F", "2d", 0, 0.5, 0.5], ["F", "4g", 0, 0.3302, 0], ["F", "4i", 0.2544, 0, 0.6506], ["F", "4i", 0.2654, 0, 0.1063], ["F", "8j", 0.0118, 0.209, 0.3057]], "relaxed_in": "r²SCAN+U (U = 1.7 eV on Mn)", "starting_structure": "a measured one from the Crystallography Open Database"}, "ground_state": {"method": "r²SCAN+U", "program": "our DFT code", "energy_above_hull_meV_per_atom": 1, "magnetic_order": "antiferromagnetic", "kind_of_order_is_decided_in_this_method": false}, "notes_on_the_results": {"notes": ["The basins leave out 3% of the cell, where the density is under 0.001 electrons per bohr³.", "The remaining notes are on the crystal's structure and ground state.", "The magnetic order is undecided, since the lowest states are too close to rank with confidence.", "The gap depends on the order: in r²SCAN+U and on the same k-points, another state, with a net moment of 5.0 μB per formula unit, has a gap that is 0.13 eV narrower."]}, "run_times": {"this_property": ["Our DFT code, r²SCAN+U single point with Bader charges (30 atoms, 96 k-points, spin-polarised): 1.9 min on 16 vCPUs (AMD EPYC)."]}}